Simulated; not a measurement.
{"formula": "Fe5Ni3", "space_group": "Cmmm", "property": "surface energy and work function", "of": {"face": "(2 2 1)", "termination": "FeNi, with Fe3Ni at 0.11 Å beneath it as cut"}, "method": {"name": "r²SCAN on a slab", "program": "dft", "known_error": "In our r²SCAN tests on four faces of Fe and Ni, work functions were 0.25 to 1.0 eV too low, and Fe's mean surface energy matched measurement; other magnets' are untested."}, "notes": ["The slab was started in the crystal's magnetic order, and no other was tried at the face.", "The surface stress is rough: in our test on one face of a metal, it went from 0.8 to 1.9 N/m with the mesh and the thickness.", "The moments are sizes, for each element's outermost atoms, however deep those lie. Each is within a sphere whose radius is about 0.4 of its atom's shortest bond, so a change in that bond at the face changes the value by that alone.", "The slab is bare and stoichiometric. A learned potential (PET-OMat) chose its cut and starting positions, from which r²SCAN relaxed it. A reconstruction may have been missed, and no other thickness was tried.", "The remaining notes are on the crystal's structure and ground state.", "r²SCAN puts the magnetic metals Cr, Fe and Co too low in energy beside many of their compounds, so one that has been made can seem unstable, most of all where that element is among its competing phases.", "r²SCAN can give a metal moments that are too large, or that the real one lacks, and can choose the wrong order."], "caution": "The crystal's structure or ground state is in some doubt; see the notes after the results.", "structure": {"cell": {"a": 6.062, "b": 7.722, "c": 3.911}, "sites": [["Fe", "2a", 0, 0, 0], ["Fe", "4e", 0.25, 0.25, 0], ["Fe", "4j", 0, 0.2749, 0.5], ["Ni", "2b", 0.5, 0, 0], ["Ni", "4h", 0.2214, 0, 0.5]], "relaxed_in": "r²SCAN", "starting_structure": "a calculated one from the Alexandria database", "slab": {"atoms": 48, "thickness_A": 12.2, "surface_cell": {"a": 4.91, "b": 9.24, "gamma": 82.8}}}, "values": {"surface_energy_J_per_m2": 2.33, "work_function_eV": 4.79, "tensile_surface_stress_averaged_over_directions_N_per_m": 2.0, "outer_atoms_move_out_from_slab_middle_A": {"Fe": -0.03, "Ni": -0.14}, "moment_within_spheres_of_topmost_atoms_μB": {"Ni": 0.87, "Fe": 3.1}, "their_moment_within_spheres_in_the_crystal_μB": {"Ni": 0.9, "Fe": 3.01}}, "ground_state": {"method": "r²SCAN", "program": "dft", "energy_above_hull_meV_per_atom": 37, "magnetic_order": "ferromagnetic"}, "notes_on_the_results": {"notes": ["The cut breaks 31.1 Fe–Ni (2.37 to 2.75 Å), 17.8 Fe–Fe (2.45 to 2.89 Å) and 6.7 Ni–Ni (2.58 to 2.68 Å) bonds per nm², for the two new faces together.", "The remaining notes are on the crystal's structure and ground state.", "The crystal's relaxation moved far from the starting structure."]}, "run_times": {"this_property": ["The learned potential PET-OMat, first guess at the structure, which DFT may not use (8 atoms): 9 s on 4 vCPUs (AMD EPYC).", "The learned potential PET-OMat, screening and relaxations of candidate slabs, 3 runs (at most 96 atoms): from 35 s (1 face) to 4.4 min (12 faces) on 16 vCPUs (AMD EPYC), summing to 5.9 min.", "r²SCAN relaxation in a fixed cell, 2 runs (spin-polarised, cell with vacuum, 5 steps): 2.2 min (48 atoms, 32 k-points) and 3.0 min (24 atoms, 80 k-points) on 16 vCPUs.", "r²SCAN relaxation in a fixed cell (24 atoms, 64 k-points, spin-polarised, cell with vacuum, 5 steps): 6 s on one H100 GPU.", "r²SCAN single point, 4 runs (spin-polarised): from 26 s (8 atoms, 2,448 k-points) to 4.0 min (48 atoms, 72 k-points, cell with vacuum) on 16 vCPUs, summing to 7.8 min.", "r²SCAN single point, 2 runs (8 atoms, spin-polarised): 2.5 min (2,352 k-points) and 4.7 min (2,304 k-points) on 4 vCPUs (Intel Xeon).", "r²SCAN relaxation in a fixed cell, 2 runs (spin-polarised, cell with vacuum): 4.0 min (48 atoms, 40 k-points, 6 steps) and 5.5 min (24 atoms, 80 k-points, 14 steps) on 16 vCPUs (AMD EPYC).", "r²SCAN single point, 3 runs (spin-polarised): from 79 s (16 atoms, 1,176 k-points) to 3.1 min (48 atoms, 84 k-points, cell with vacuum) on 16 vCPUs (AMD EPYC), summing to 6.7 min.", "Together these used 9.8 vCPU-hours and 6 s of an H100.", "These runs were for 5 cuts of its faces together."]}}